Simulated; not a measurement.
{"fragment": "MoF5", "formula": "MoF5", "covered_by": "Si*, 12 in the cell, or 8.9 a nm²", "face": "Mo₃Si(110)", "about": "Part of a network of reactions for the thermal atomic layer deposition of Mo3Si on itself. The slab was cut from the crystal at rev-vdW-DF2's lattice (a = 4.891 Å), and is 6.7 Å thick, with its lowest 44% of atoms held and Si outermost. In rev-vdW-DF2 it had the lowest surface energy of 15 endings of 5 low-index faces that aren't polar, each in its smallest cell, at chemical potentials midway between those of the film's equilibria with its two neighbouring solids. In rev-vdW-DF2's tests of this slab with Cl, CO and an adatom, a finer k-mesh than the energies' moved an energy of adsorption by up to 0.008 eV (0.5%), a wider cell (where the site was the same) by 0.005 eV (0.3%), and more held layers by 0.05 eV (3.1%), where the percentages are of those energies' mean size.", "method": "Plane-wave PAW DFT in our DFT code. rev-vdW-DF2 made the structures and vibrations, from starts that learned potentials proposed, and r²SCAN+rVV10, optB88-vdW and RPBE are single points on those structures. optB88-vdW is close kin to rev-vdW-DF2, so their agreement shows little. RPBE has no dispersion, so it binds large fragments too weakly, to the slab and to each other. A star marks what is adsorbed. Energies are electronic, with no zero-point energy unless they say so. PET-MAD ran with D3 dispersion. The slab is Mo48Si24, with its lowest 32 atoms held, in a cell of 1.35 nm² by 25 Å, with a dipole correction. Its k-mesh is 2×2 shifted for structures and 3×3 shifted for energies, which are extrapolated from a Gaussian smearing of 0.2 eV. Each energy had a search for lower electronic states. rev-vdW-DF2's also tested for a magnet, and the other methods have spin only where it found one. In a bond or a structure the slab's atoms are marked (s) and the layer's (l), and z is from the slab's highest atom under the layer alone. Atoms count as bonded within 1.22 times the sum of their covalent radii plus 0.1 Å, and hollows of different stacking aren't told apart. Wavenumbers are with the slab held still, so by the reduced mass the stretch of a bond to one of its atoms is too low, by up to about half where that atom is much the lighter. The layer is held still too, so the stretch of a heavy atom's bond to one of its light atoms can be several times too low. The layer serves as the surface. Its atoms stay near their places in the lowest arrangement found in which all touch the slab, and none of the slab's moves by over about 1.8 Å. Each energy is taken against that layer alone. Whatever the equation names is added to the whole layer. Whether such a layer would form, or last at a process's temperature, isn't tested here.", "the_layer_alone_in_rev-vdW-DF2": {"copies_by_their_bonds": {"Si to 3 Mo and 2 Si": 6, "Si to 2 Mo and 2 Si": 4, "Si to 3 Mo and 1 Si": 2}, "contacts_of_bonding_length_between_copies": {"Si–Si": 9}}, "known_errors": ["Against 9 binding energies of H, O and small molecules on Ru, Rh and Ir, derived from measurements, the mean absolute error was 0.33 eV (29% of the mean size) in rev-vdW-DF2, 0.49 (43%) in r²SCAN+rVV10, 0.33 (29%) in optB88-vdW and 0.29 (25%) in RPBE. In rev-vdW-DF2, all of them were too strong. RPBE's error is mostly that of NH₃ and two alkanes, which it binds too weakly or not at all. In rev-vdW-DF2, 7 differences between them of over 0.2 eV (0.61 on average) were 25% off, and 100% had the right sign. So rev-vdW-DF2 missed our pass mark (0.2 eV and 25%, with differences under 50% off and 85% right in sign). Trends between faces are barely tested. No measured case had a halogen, a precursor or a large ligand, or was on Mo or a compound.", "In all 26 whole reactions that were checked against tabulated enthalpies (of metal halides, carbonyls and RuO₄), all four methods put the way from the gaseous precursor to the film too far uphill, by a mean 1.6 to 1.9 eV a molecule (47% to 57% of the mean size). Their spread doesn't show this error, and how it's shared among the steps is unknown.", "That check is of clean faces. Among spectators only two values were checked, water's binding among O on Ru and CO's barrier to burning among O on Rh (with 0.44 of a layer, against the measured 0.5), and the mean absolute error was 0.18 eV (20% of the mean size) in rev-vdW-DF2, 0.33 (37%) in r²SCAN+rVV10, 0.18 (21%) in optB88-vdW and 0.27 (30%) in RPBE. These are too few for a pass.", "A lower arrangement may exist. A fragment that is no step's reactant has seldom had such a start.", "Of 161 random states and tops on covered faces, a search twice as long from another seed found one lower by over 0.1 eV for 29 (18%), by 1.12 eV at most, and only a higher one for 25. It found one for 1 of the 2 that had none.", "In 14 random cases with no spin in the narrower cells, VASP's r²SCAN+rVV10 gave the saddles' heights over their two ends within 0.008 eV of this program's on average (1.0% of their mean size), and 0.04 eV at worst."], "search": "The learned potential PET-MAD relaxed 112 starts, and then 96 changes to the lowest. The starts brought the free molecule down onto the layer, and as that could bond its centre to the surface, 72 more were docked. Another learned potential relaxed the lowest again, with more starts. DFT relaxed 5 of the proposed structures.", "reaction": "MoF5(g) → MoF5*", "its_energy_eV": {"covered": {"rev-vdW-DF2": -1.88, "r²SCAN+rVV10": -2.41, "optB88-vdW": -1.99, "RPBE": -0.76, "range": "1.65 eV, 94% of their mean size (0.53 eV without RPBE)", "signs": "agree"}, "clean": {"rev-vdW-DF2": -2.89, "r²SCAN+rVV10": -3.13, "optB88-vdW": -2.91, "RPBE": -1.48}}, "rise_from_the_clean_face_eV": {"rev-vdW-DF2": 1.01, "r²SCAN+rVV10": 0.72, "optB88-vdW": 0.93, "RPBE": 0.72, "range": "0.29 eV, 34% of their mean size (0.29 eV without RPBE)", "signs": "agree"}, "in_rev-vdW-DF2": {"bonded": "Mo to 3 Si; F to 1 Si (×3)", "bonded_on_the_clean_face": "Mo to 3 Mo and 3 Si; F to 1 Mo; F to 1 Si (×3)", "bonds_to_the_slab_Å": {"Mo1–Si(l)": [2.55, 2.65], "Mo1–Si(s)": [2.65], "F2–Si(l)": [1.84], "F5–Si(l)": [1.72], "F6–Si(l)": [1.71]}, "own_bonds_Å": {"Mo1–F2": 2.1, "Mo1–F3": 1.9, "Mo1–F4": 1.88, "Mo1–F5": 2.34, "Mo1–F6": 2.2}, "bader_charge_e": -1.91, "bader_charges_e": {"Mo1": 1.74, "F2": -0.78, "F3": -0.62, "F4": -0.57, "F5": -0.85, "F6": -0.83}, "work_function_eV": {"the_layer_alone": 4.97, "with_it": 5.54}, "moment_of_the_cell_μB": 0.99, "structure_Å": "Mo1 0.00 0.00 2.45; F2 2.05 -0.22 2.84; F3 -0.21 -1.88 2.61; F4 -0.14 0.35 4.29; F5 0.19 2.33 2.54; F6 -2.18 0.05 2.74; Si(s) -0.94 0.35 0.00; Si(l) 2.09 -0.17 1.01; Si(l) 0.65 2.06 0.91; Si(l) -3.13 -0.26 1.36"}, "doubts": ["Some of these results are doubtful; see the notes after them."], "notes_on_the_results": {"doubts": ["In rev-vdW-DF2 1 of 4 starts of MoF5* on the clean face didn't stay as they were. The lowest of those became MoF4* + F*, 0.06 eV above the given state, which may be short-lived."]}, "run_times": ["a search for a fragment's layers with the learned potential PET-MAD (104 atoms): 2,033 s on 16 vCPUs (AMD EPYC).", "anneals by molecular dynamics, and relaxations with a learned potential, and not DFT (84 atoms): 94 s on one shared H100.", "relaxations with a learned potential, and not DFT, 2 runs (84 to 90 atoms): 1 to 24 s each on one shared H100.", "rev-vdW-DF2 relaxation of a slab in our DFT code, 10 runs (84 to 90 atoms): 54 to 631 s each on 16 vCPUs (AMD EPYC, Intel Xeon).", "rev-vdW-DF2 single point on a slab in our DFT code, with a search for lower electronic states, 5 runs (84 to 90 atoms): 22 to 727 s each on 16 vCPUs (AMD EPYC, Intel Xeon).", "a search for a fragment's poses with the learned potential PET-MAD (90 atoms): 1,178 s on 16 vCPUs (AMD EPYC).", "r²SCAN+rVV10 single point on a slab in our DFT code, with a search for lower electronic states, 2 runs (84 to 90 atoms): 233 to 975 s each on 16 vCPUs (Intel Xeon).", "optB88-vdW single point on a slab in our DFT code, with a search for lower electronic states, 2 runs (84 to 90 atoms): 70 to 348 s each on 16 vCPUs (Intel Xeon).", "RPBE single point on a slab in our DFT code, with a search for lower electronic states, 2 runs (84 to 90 atoms): 61 to 333 s each on 16 vCPUs (Intel Xeon).", "rev-vdW-DF2 force constants of an adsorbate by finite differences in our DFT code (90 atoms): 1,141 s on 16 vCPUs (Intel Xeon)."]}